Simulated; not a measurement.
{"formula": "Ti2MnIr2AgGa2", "space_group": "P-4m2", "property": "altermagnetism and spin splitting", "method": {"name": "r²SCAN", "program": "dft", "known_error": "Its classing of a given order agreed with a second analysis for all 137 antiferromagnets in our tests, so it is as sure as the calculated order and structure."}, "notes": ["The values leave out spin–orbit coupling.", "The remaining notes are on the crystal's structure and ground state.", "r²SCAN can give a metal moments that are too large, or that the real one lacks, and can choose the wrong order."], "values": {"is_altermagnet": false, "largest_spin_moment_within_a_sphere_μB": 3.51}, "structure": {"cell": {"a": 4.433, "c": 6.001}, "sites": [["Ti", "2g", 0, 0.5, 0.2439], ["Mn", "1a", 0, 0, 0], ["Ir", "1b", 0.5, 0.5, 0], ["Ir", "1d", 0, 0, 0.5], ["Ag", "1c", 0.5, 0.5, 0.5], ["Ga", "2g", 0, 0.5, 0.755]], "relaxed_in": "r²SCAN", "starting_structure": "a calculated one from the Open Quantum Materials Database"}, "ground_state": {"method": "r²SCAN", "program": "dft", "energy_above_hull_meV_per_atom": 130, "magnetic_order": "antiferromagnetic"}, "notes_on_the_results": {"notes": ["In the calculated order, spins are opposed in all of the Mn–Mn pairs at 4.43 Å and in all at 6.00 Å. The real crystal's pattern can be another.", "It isn't an altermagnet, since a translation takes one spin's atoms to the other's, which makes the two spins' bands the same at every k-point. None of the orders that were searched is one."]}}